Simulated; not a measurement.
{"formula": "InBr3", "space_group": "R-3", "property": "point defect", "of": {"defect": "Br vacancy"}, "method": {"name": "HSE06 supercell at one k-point, with the atoms held where r²SCAN+rVV10 left them after a search in PBEsol, and corrected for its size", "program": "VASP 6.6.1, with our DFT code for the band gap and the permittivities, and pydefect 0.10.1 for the correction", "known_error": "Seven anion vacancies' levels were 0.5 eV from measured ones on average."}, "notes": ["Charges from +1 to −3 were calculated, in a supercell of 48 atoms whose images lie 12.0 Å apart. There, at one mean-value k-point, away from Γ, VASP relaxed 13 defect structures with PBEsol, and then, with r²SCAN+rVV10, the best at each charge that the defect held. A relaxation stops, often at its first step in the second functional, once it is predicted to gain under 4 meV more in the first or 8 meV in the second, and that gain is counted. One that runs out of steps may have up to 50 meV left. The size correction (after Kumagai and Oba) uses a static permittivity of 4.3 to 8.5 by axis.", "The remaining notes are on the crystal's structure and ground state.", "The gap of a halide in r²SCAN+rVV10 is typically 25 to 35% too narrow, by our tests."], "caution": "Some of these results are doubtful; see the notes after them.", "structure": {"cell": {"a": 6.721, "c": 18.9}, "sites": [["In", "6c", 0, 0, 0.1662], ["Br", "18f", 0.0011, 0.3467, 0.418]], "relaxed_in": "r²SCAN+rVV10", "starting_structure": "a calculated one from the Open Quantum Materials Database"}, "values": {"host_band_gap_eV": 3.81, "stable_charges": [1, -1], "transition_levels": [{"charges": "+1/-1", "above_valence_band_eV": 2.88, "below_conduction_band_eV": 0.93}]}, "ground_state": {"method": "r²SCAN+rVV10", "program": "our DFT code", "energy_above_hull_meV_per_atom": 0, "magnetic_order": "none"}, "notes_on_the_results": {"notes": ["VASP then ran HSE06 on four of the defect's structures and on the perfect cell, with the atoms held. Those are the states that were stable in r²SCAN or might become so, and the hybrid hasn't tested any other charge. The valence-band top is the perfect cell's highest level, moved by r²SCAN's step from its k-point to the true top, and the gap of 3.8 eV is HSE06's by our DFT code.", "As the Fermi level rises through the gap, the defect's charge goes from +1 to −1. (+1/−1) lies 2.88 eV above the valence-band top and 0.93 eV below the conduction-band bottom. It takes more than one electron at once (negative U), and there the charge 0 lies 0.15 eV higher.", "Counting from the valence-band top, the study from r²SCAN+rVV10's energies, in the same gap, has (+1/−1) at 2.76 eV.", "At a charge of +1, its 2 nearest In (at first 2.69 Å away) move about 0.4 Å outwards. At a charge of −1, its 2 nearest In (at first 2.69 Å away) move about 0.35 Å inwards.", "HSE06 often makes so wide a gap too narrow, by a few tenths of an eV or, in the widest, by over 2 eV, so levels may lie further from one edge or both than is given, and one just inside the true gap may be missed."]}, "run_times": {"this_property": ["Our DFT code, r²SCAN single point, 2 runs (8 atoms): 6 s (50 k-points) and 9 s (196 k-points) on 4 vCPUs (Intel Xeon).", "Our DFT code, r²SCAN single point with band energies, 4 runs (8 atoms): from 6 s (50 k-points, bands at 18 k-points) to 8 s (50 k-points, bands at 41 k-points) on 4 vCPUs (Intel Xeon), summing to 27 s.", "Our DFT code, HSE06 single point with band energies (8 atoms, 25 k-points, bands at 5 k-points): 52 s on 16 vCPUs (Intel Xeon).", "Our DFT code, r²SCAN DFPT Γ-point phonons, permittivity and Born charges with their ground state (8 atoms, 50 k-points, further k-points of its own for the field's response): 34 s on 16 vCPUs (Intel Xeon).", "pydefect, finite-size charge corrections, 17 runs: 2 to 3 s each on 4 vCPUs, summing to 38 s.", "Its runs, timed or not, include those on the perfect crystal, and the semilocal search for the defect's structures."]}}